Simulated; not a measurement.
{"formula": "CaLa2YIr", "space_group": "P4/mmm", "property": "electric field gradients and quadrupole couplings", "method": {"name": "r²SCAN", "program": "dft", "known_error": "These runs use's own PAW data, which differ from the ground state's."}, "notes": ["The gradients are for atoms at rest. Vzz is the tensor's principal value of largest size. A coupling is the size of eQVzz/h, for the isotope's tabulated quadrupole moment Q (Stone, IAEA, INDC(NDS)-0833, 2021).", "Spin–orbit coupling is left out, which can move the gradients at and beside Ir. In our tests it moved some heavy elements' by next to nothing, and Bi's in Bi₂Se₃ by over half."], "caution": "Some of these results are doubtful; see the notes after them.", "structure": {"cell": {"a": 5.656, "c": 5.658}, "sites": [["Ca", "1a", 0, 0, 0], ["La", "2e", 0, 0.5, 0.5], ["Y", "1c", 0.5, 0.5, 0], ["Ir", "1d", 0.5, 0.5, 0.5]], "relaxed_in": "r²SCAN", "starting_structure": "a calculated one from the Alexandria database"}, "values": {"sites": {"Ca": {"Vzz_1e21_V_per_m2": -0.05, "asymmetry": 0.0, "isotope": "43Ca", "quadrupole_coupling_size_MHz": 0.046, "highest_NQR_line_MHz": 0.01}, "La": {"Vzz_1e21_V_per_m2": -6.66, "asymmetry": 0.6, "isotope": "139La", "quadrupole_coupling_size_MHz": 33.2, "highest_NQR_line_MHz": 6.84}, "Y": {"Vzz_1e21_V_per_m2": -15.5, "asymmetry": 0.0}, "Ir": {"Vzz_1e21_V_per_m2": -26.0, "asymmetry": 0.0, "Vzz_axis": "along c (towards a neighbouring Y)", "isotope": "191Ir", "quadrupole_coupling_size_MHz": 512, "highest_NQR_line_MHz": 256}}}, "ground_state": {"method": "r²SCAN", "program": "dft", "energy_above_hull_meV_per_atom": 77, "magnetic_order": null}, "notes_on_the_results": {"notes": ["By Löwdin's projections in the DFT code, Ir's d orbitals hold 8.09 electrons, and dxy + dx²−y² − (dxz + dyz)/2 − dz² is −0.05, with z along the axis of Vzz. These counts move charge from anions to cations, so they compare only between sites with like neighbours, and to about 0.03 electron. A positive imbalance makes Vzz more positive, but uneven p orbitals, which aren't counted, often outweigh it.", "The gradient at Ir is less sure than the known error says.", "At Ca, La and Y, a coarser mesh of k-points may change the gradient by up to a quarter, or by 0.04 × 10²¹ V/m² where it is small."]}, "run_times": {"this_property": ["r²SCAN single point with electric field gradients (5 atoms, 2,178 k-points): 90 s on 4 vCPUs (Intel Xeon).", "r²SCAN single point with electric field gradients on a coarser k-mesh as a check (5 atoms, 1,008 k-points): 44 s on 4 vCPUs (Intel Xeon).", "r²SCAN single point (5 atoms, 490 k-points): 11 s on 4 vCPUs (AMD EPYC).", "Together these used 9.7 vCPU-minutes."]}}